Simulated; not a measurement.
{"formula": "YbAgGe", "space_group": "P-62m", "property": "the elastic constants, and the bulk, shear and Young's moduli", "method": {"name": "small strains, starting from the crystal as relaxed in OFR2", "program": "VASP 6.6.1", "run_in": "OFR2", "as_run": ["VASP strained the relaxed crystal, in OFR2."], "in_general": "The cell is strained slightly along each independent direction, its atoms are relaxed, and the elastic constants are read from the stresses, in the ground state's own method and magnetic order. The moduli are Hill's means for a dense polycrystal at 0 K. They say how a perfect crystal gives at first, and nothing of when it yields or breaks. Our DFT code, VASP or ABINIT gives the forces and stresses, and our own scripts fit the constants to them. Outside our DFT code they also relax the atoms, and they correct VASP's stress for its cutoff."}, "notes": ["VASP strained the relaxed crystal, in OFR2."], "values": {"bulk_modulus_in_GPa": 81, "shear_modulus_in_GPa": 37, "Young's_modulus_in_GPa": 97}, "structure": {"cell": {"a": 7.025, "c": 4.213}, "sites": [["Yb", "3f", 0.4215, 0, 0], ["Ag", "3g", 0.7544, 0, 0.5], ["Ge", "1a", 0, 0, 0], ["Ge", "2d", "1/3", "2/3", 0.5]], "relaxed_in": "OFR2", "starting_structure": "a measured one from the Crystallography Open Database"}, "notes_on_the_results": {"notes": ["Elastic constants in GPa (atoms relaxed under strains of about 2%, x along a and y in the plane of a and b): C₁₁ = 120, C₁₂ = 53.1, C₁₃ = 68.1, C₃₃ = 115, C₄₄ = 54.4.", "A polycrystal, by Hill's mean: bulk modulus 81.5 GPa, shear modulus 37.3 GPa, Young's modulus 97.1 GPa, Poisson's ratio 0.30."]}, "run_times": {"this_calculation": ["The learned potential PET-OMat, finite-difference Hessian to precondition DFT's relaxation, 4 runs (9 atoms): 13 to 16 s each on 4 vCPUs (AMD EPYC), summing to 58 s.", "VASP, OFR2 relaxation in a fixed cell for the elastic constants, 2 runs (9 atoms, 896 k-points, 3 steps): 41 to 43 min each on 16 vCPUs (AMD EPYC).", "VASP, OFR2 relaxation in a fixed cell for the elastic constants, 2 runs (9 atoms, 896 k-points): 1.7 h (4 steps) and 3.2 h (5 steps) on 32 vCPUs (AMD EPYC).", "Together these used 180 vCPU-hours."]}}